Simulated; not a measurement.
{"formula": "Hf2Al3", "space_group": "P4/m", "property": "electric field gradients and quadrupole couplings", "method": {"name": "r²SCAN", "program": "dft", "known_error": "In our tests on 74 crystals, 83 quadrupole couplings of various elements lay typically 10% from the measured ones, and within 25% four times in five, though small ones can be far off."}, "notes": ["The gradients are for atoms at rest. Vzz is the tensor's principal value of largest size. A coupling is the size of eQVzz/h, for the isotope's tabulated quadrupole moment Q (Stone, IAEA, INDC(NDS)-0833, 2021). A site's number counts its element's sites in the structure's order.", "Spin–orbit coupling is left out, which can move the gradients at and beside Hf. In our tests it moved some heavy elements' by next to nothing, and Bi's in Bi₂Se₃ by over half."], "caution": "Some of these results are doubtful; see the notes after them.", "structure": {"cell": {"a": 6.571, "c": 4.17}, "sites": [["Hf", "4j", 0.1955, 0.3758, 0], ["Al", "1a", 0, 0, 0], ["Al", "1d", 0.5, 0.5, 0.5], ["Al", "4k", 0.1005, 0.6905, 0.5]], "relaxed_in": "r²SCAN", "starting_structure": "a guess, made by putting other elements into a structure that a learned potential had relaxed, and scaling its cell"}, "values": {"sites": {"Hf": {"Vzz_1e21_V_per_m2": -11.9, "asymmetry": 0.68, "isotope": "177Hf", "quadrupole_coupling_size_MHz": 972, "highest_NQR_line_MHz": 198}, "Al1": {"Vzz_1e21_V_per_m2": 3.36, "asymmetry": 0.0, "Vzz_axis": "along c", "isotope": "27Al", "quadrupole_coupling_size_MHz": 11.9, "highest_NQR_line_MHz": 3.58}, "Al2": {"Vzz_1e21_V_per_m2": -2.38, "asymmetry": 0.0, "Vzz_axis": "along c", "isotope": "27Al", "quadrupole_coupling_size_MHz": 8.43, "highest_NQR_line_MHz": 2.53}, "Al3": {"Vzz_1e21_V_per_m2": 2.34, "asymmetry": 0.88, "Vzz_axis": "at right angles to c", "isotope": "27Al", "quadrupole_coupling_size_MHz": 8.29, "highest_NQR_line_MHz": 2.24}}}, "ground_state": {"method": "r²SCAN", "program": "dft", "energy_above_hull_meV_per_atom": 57, "magnetic_order": "none"}, "notes_on_the_results": {"notes": ["By Löwdin's projections, Al1's p orbital along the axis of Vzz holds 0.58 electrons, and the two across it 0.77 each on average; Al2's p orbital along the axis of Vzz holds 0.91 electrons, and the two across it 0.71 each on average; Al3's p orbital along the axis of Vzz holds 0.66 electrons, and the two across it 0.81 each on average. These counts move charge from anions to cations, so they compare only between sites with like neighbours, and to about 0.03 electron. In our tests such counts followed large changes of a gradient, but not always those of about 10%.", "At Hf, a coarser mesh of k-points may change the gradient by up to a quarter, or by 0.04 × 10²¹ V/m² where it is small.", "Where the asymmetry is near 1, Vzz's sign and axis say little.", "The remaining notes are on the crystal's structure and ground state.", "Another structure of this formula, one from the Materials Project in space group Fdd2, lies 37 meV per atom below the crystal."]}, "run_times": {"this_property": ["r²SCAN single point with electric field gradients, 2 runs (10 atoms): 5 s (980 k-points) and 10 s (2,106 k-points) on 16 vCPUs (AMD EPYC).", "r²SCAN single point (10 atoms, 504 k-points): 27 s on 4 vCPUs (Intel Xeon).", "Together these used 5.8 vCPU-minutes."]}}